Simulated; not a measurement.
{"property": "hyperfine couplings of a paramagnetic defect, as ESR and ENDOR would see them", "host": "orthorhombic Si₂N₂O", "formula": "Si2N2O", "defect": "C on a site of N next to N on a site of O", "symbol": "C_N–N_O", "charge": -1, "spin_S": "1/2", "method": "Every coupling is calculated by DFT, and not measured, in the plane-wave PAW program VASP 6.6.1 (a patched build), with the tensors as in Szász, Hornos, Marsman and Gali (Phys. Rev. B 88, 075202). Each is under its method's name: the screened hybrid HSE06; DD-PBE0, an unscreened hybrid with a share of 1/ε∞ = 0.311 of exact exchange (with ε∞ from r²SCAN in our DFT code); the meta-GGA r²SCAN; or the GGA PBEsol. With less exact exchange a trapped carrier tends to spread further. The cell has 160 sites, on r²SCAN's lattice from our DFT code, with the Γ point alone, a cutoff of 400 eV and the PAW files C, N, O and Si_GW. The starting structure and the spin came from an earlier search over sites, shapes and spins, in r²SCAN and HSE06 in our DFT code. HSE06 relaxed it at that spin, aiming at forces under 0.05 eV/Å. Each method was then made self-consistent at that one structure and spin, from HSE06's orbitals. The contact term includes VASP's perturbative term for the core's polarisation at C, N and O, which VASP finds with a GGA's potential in every method. It leaves out the frozen core's polarisation at Si. The calculation is scalar-relativistic, with no spin–orbit coupling, and so has no g shift and no orbital term. It has no vibrations either. Nuclear spins, moments and abundances are from EasySpin's table, after Stone (IAEA INDC(NDS)-0658 and 0650).", "lab_check": "For nuclei other than transition-metal guests' own, the method passed its check against 73 measured couplings of 45 centres: HSE06's median error in a coupling's size was 7%, with 65 within 30%. DD-PBE0's was 7%, r²SCAN's 10% and PBEsol's 19%. HSE06's median error in 16 measured quadrupole couplings' sizes was 8%, and 58 of 71 centres had the point group of their source's model. Signs weren't checked, and many of the measured values were read from abstracts or from others' tables. Another 8 measured centres have no finished calculation.", "known_error": "In tests in HSE06 on a few centres, the largest coupling of the atom with the most spin changed by up to 7% in a cell twice as large (5 centres, in SiC, AlN, Si₃N₄ and HfO₂), by up to 3% with a higher cutoff and finer grids (9 centres), and by under 1% when relaxed further (10). In the first two of those tests, weaker couplings changed by up to 11% and 6%. All of those were at the Γ point. For five more centres in smaller cells of InGaZnO₄, In₂O₃ and ZnO, three of them at a mean-value point, the higher cutoff and finer grids changed none by over 4%. In narrower gaps the spin reaches further, and the errors are larger: for Se⁺ in Si, in PBEsol, 512 sites on a mesh changed the nearest Si's coupling by about 20%, and a weaker one by over a factor of two. Each PAW file was tested on a few small radicals or free ions, against all-electron X2C in PySCF in the same functional, with the coupling's operator by our own code. Each isotope below has VASP's error in a for the worst test with s-like spin, and for the worst with pure p or d spin, whose a comes from polarisation alone, where there was such a test. Those errors are percentages of the all-electron HSE06 value, and a positive one lies on the side away from zero. With p or d spin, much of r²SCAN's and PBEsol's difference from HSE06 in a is this error in the core's treatment, so b and the atoms' spins compare the functionals more fairly. The field gradients weren't tested in that way. Quadrupole couplings of B, Zn, Ga, Ge and In may be somewhat off. Searching 61 defects again, with three times the random moves, found a lower state at 7 of their 183 stable charges (4%).", "definitions": "Couplings are for H = S·A·I, with the state's whole spin S, and include the sign of the isotope's magnetic moment. The isotropic part a is the contact term. The axial part b is half of the dipolar principal value of largest size, so an axial tensor has a + 2b along its axis and a − b across it. At g = 2, 28.0 MHz splits a line by 1 mT. Vzz is the electric field gradient's principal value of largest size, and η is |Vxx − Vyy|/|Vzz|. In the methods other than HSE06, b and Vzz are from the principal values whose axes lie nearest to HSE06's. An atom's spin is the net spin, in electrons, of all the space that is nearer to it than to any other atom, so a vacancy's is shared among its neighbours. The parts by angular momentum are those within its PAW sphere, which misses much of a diffuse orbital and can take in some of a neighbour's. Places are in Å from the defect's middle. They and the axes are in the Cartesian frame of the primitive cell below. A small v is a vacancy.", "structure_in_HSE06": {"in_words": "One C lies on a 3-fold site of N, with 3 Si at 1.79 to 1.82 Å. One N lies on a 2-fold site of O, with 2 Si at 1.62 Å. Those two atoms are 2.76 Å apart.", "atoms_as_element_x_y_z_spin": ["C -1.31 0.39 0.18 0.75", "N 1.31 -0.39 -0.18 0.09", "Si -0.20 -0.85 -0.56 0.00", "Si 2.85 -0.78 -0.52 0.01", "Si -1.58 0.25 1.94 0.02", "Si -1.61 1.98 -0.59 0.02"]}, "spin_on_all_atoms_by_element": {"HSE06": {"C": 0.75, "N": 0.15, "O": 0.04, "Si": 0.06}, "DD-PBE0": {"C": 0.77, "N": 0.14, "O": 0.04, "Si": 0.06}, "r²SCAN": {"C": 0.73, "N": 0.18, "O": 0.04, "Si": 0.05}, "PBEsol": {"C": 0.65, "N": 0.23, "O": 0.05, "Si": 0.07}}, "isotopes": {"¹³C": {"I": "1/2", "γ/2π_MHz/T": 10.708, "natural_abundance_percent": 1.07, "tests_on_radicals": {"with s-like spin": {"all_electron_a_in_HSE06_MHz": 288, "VASP's_error_percent": {"HSE06": 1, "r²SCAN": 9, "PBEsol": 5}}, "with pure p spin": {"all_electron_a_in_HSE06_MHz": 83.2, "VASP's_error_percent": {"HSE06": 5, "r²SCAN": 40, "PBEsol": 19}}, "VASP's_error_in_b_in_HSE06_percent": 3}}, "¹⁴N": {"I": "1", "γ/2π_MHz/T": 3.078, "Q_barn": 0.02044, "natural_abundance_percent": 99.632, "tests_on_radicals": {"with s-like spin": {"all_electron_a_in_HSE06_MHz": 127, "VASP's_error_percent": {"HSE06": 2, "r²SCAN": 13, "PBEsol": 5}}, "with pure p spin": {"all_electron_a_in_HSE06_MHz": 26.2, "VASP's_error_percent": {"HSE06": 6, "r²SCAN": 67, "PBEsol": 22}}, "VASP's_error_in_b_in_HSE06_percent": 3}}, "²⁹Si": {"I": "1/2", "γ/2π_MHz/T": -8.465, "natural_abundance_percent": 4.6832, "tests_on_radicals": {"with s-like spin": {"all_electron_a_in_HSE06_MHz": -416, "VASP's_error_percent": {"HSE06": 1, "r²SCAN": -5, "PBEsol": 2}}, "with pure p spin": {"all_electron_a_in_HSE06_MHz": -145, "VASP's_error_percent": {"HSE06": 3, "r²SCAN": -15, "PBEsol": 8}}, "VASP's_error_in_b_in_HSE06_percent": -1}}, "¹⁷O": {"I": "5/2", "γ/2π_MHz/T": -5.774, "Q_barn": -0.0256, "natural_abundance_percent": 0.038, "tests_on_radicals": {"with s-like spin": {"all_electron_a_in_HSE06_MHz": -275, "VASP's_error_percent": {"HSE06": 3, "r²SCAN": 15, "PBEsol": 6}}, "with pure p spin": {"all_electron_a_in_HSE06_MHz": -58.8, "VASP's_error_percent": {"HSE06": 5, "r²SCAN": 69, "PBEsol": 19}}, "VASP's_error_in_b_in_HSE06_percent": 2}}}, "about_the_shells": "No symmetry was imposed on the runs. The approximate point group has those of the crystal's operations that keep the nearby atoms within 0.07 Å (0.2 Å in a flexible network, if its bonds match), and the main spins and their couplings within 15%, in HSE06 or on a mesh if one was run. Spins and tensors are averaged over it, since the supercell and its k-point often have less symmetry than the defect. Where they split like nuclei by more than that, the group found is too low. A shell is the nuclei of one element that lie about as far from the defect's middle and whose principal values match within about 5% of the largest, by symmetry or by chance. Its values are their mean, and its place, neighbours and axis are those of one of them. Only the defect's own atoms, those with the most spin and the most strongly coupled are given, and none that lies nearly as close to the defect's image in the next cell. The values are for one frozen structure, whose spin can be gathered on fewer atoms than ESR finds. A real centre that hops or tunnels between like distortions shows their average, and one on another of the host's sites may differ.", "approximate_point_group": "C1", "shells": [{"nucleus": "¹³C", "count": 1, "role": "the defect's own and the one with the most spin in HSE06", "place_Å": "-1.31 0.39 0.18", "neighbours": "3 Si at 1.79 to 1.82 Å", "spin_on_each_atom": {"HSE06": 0.751, "DD-PBE0": 0.767, "r²SCAN": 0.731, "PBEsol": 0.649}, "spin_in_its_sphere_in_HSE06": {"s": 0.02, "p": 0.358}, "isotropic_a_MHz": {"HSE06": 57.7, "DD-PBE0": 60.8, "r²SCAN": 103, "PBEsol": 41.2}, "core's_part_of_a_in_HSE06_MHz": -72.7, "axial_b_MHz": {"HSE06": 64.1, "DD-PBE0": 65.2, "r²SCAN": 64.0, "PBEsol": 55.5}, "principal_values_in_HSE06_MHz": [186, -6.51, -6.38], "axis_of_b_in_HSE06": "0.90 0.38 0.22"}, {"nucleus": "¹⁴N", "count": 1, "role": "the defect's own", "place_Å": "1.31 -0.39 -0.18", "from_the_nearest_atom_with_the_most_spin_Å": 2.76, "neighbours": "2 Si at 1.62 Å", "spin_on_each_atom": {"HSE06": 0.089, "DD-PBE0": 0.079, "r²SCAN": 0.106, "PBEsol": 0.146}, "spin_in_its_sphere_in_HSE06": {"s": 0.011, "p": 0.061}, "isotropic_a_MHz": {"HSE06": 28.5, "DD-PBE0": 27.6, "r²SCAN": 32.5, "PBEsol": 32.3}, "core's_part_of_a_in_HSE06_MHz": -3.91, "axial_b_MHz": {"HSE06": 4.31, "DD-PBE0": 3.86, "r²SCAN": 5.09, "PBEsol": 6.51}, "principal_values_in_HSE06_MHz": [37.1, 24.2, 24.1], "axis_of_b_in_HSE06": "-0.50 0.79 0.36", "quadrupole_coupling_eQVzz/h_MHz": {"HSE06": 0.87, "DD-PBE0": 0.87, "r²SCAN": 0.84, "PBEsol": 0.97}, "η_in_HSE06": 0.85}, {"nucleus": "²⁹Si", "count": 1, "place_Å": "-1.58 0.25 1.94", "from_the_nearest_atom_with_the_most_spin_Å": 1.79, "neighbours": "1 O at 1.63 Å, 2 N at 1.72 to 1.74 Å and 1 C at 1.79 Å", "spin_on_each_atom": {"HSE06": 0.021, "DD-PBE0": 0.021, "r²SCAN": 0.017, "PBEsol": 0.021}, "spin_in_its_sphere_in_HSE06": {"s": -0.004, "p": -0.004, "d": 0.011}, "isotropic_a_MHz": {"HSE06": 37.7, "DD-PBE0": 39.4, "r²SCAN": 37.5, "PBEsol": 29.4}, "axial_b_MHz": {"HSE06": -1.65, "DD-PBE0": -1.68, "r²SCAN": -1.61, "PBEsol": -1.5}, "principal_values_in_HSE06_MHz": [39.9, 38.8, 34.4], "axis_of_b_in_HSE06": "0.93 0.36 -0.13"}, {"nucleus": "²⁹Si", "count": 1, "place_Å": "-1.61 1.98 -0.59", "from_the_nearest_atom_with_the_most_spin_Å": 1.79, "neighbours": "1 O at 1.63 Å, 2 N at 1.73 Å and 1 C at 1.79 Å", "spin_on_each_atom": {"HSE06": 0.02, "DD-PBE0": 0.02, "r²SCAN": 0.016, "PBEsol": 0.021}, "spin_in_its_sphere_in_HSE06": {"s": -0.004, "p": -0.004, "d": 0.01}, "isotropic_a_MHz": {"HSE06": 34.6, "DD-PBE0": 36.3, "r²SCAN": 34.4, "PBEsol": 26.4}, "axial_b_MHz": {"HSE06": -1.63, "DD-PBE0": -1.65, "r²SCAN": -1.6, "PBEsol": -1.53}, "principal_values_in_HSE06_MHz": [37.1, 35.5, 31.4], "axis_of_b_in_HSE06": "0.90 -0.10 0.41"}, {"nucleus": "²⁹Si", "count": 1, "place_Å": "2.85 -0.78 -0.52", "from_the_nearest_atom_with_the_most_spin_Å": 4.38, "neighbours": "4 N at 1.62 to 1.77 Å", "spin_on_each_atom": {"HSE06": 0.009, "DD-PBE0": 0.008, "r²SCAN": 0.011, "PBEsol": 0.013}, "spin_in_its_sphere_in_HSE06": {"s": 0.003, "p": 0.005, "d": 0.002}, "isotropic_a_MHz": {"HSE06": -25.2, "DD-PBE0": -24.0, "r²SCAN": -28.1, "PBEsol": -30.0}, "axial_b_MHz": {"HSE06": -2.48, "DD-PBE0": -2.33, "r²SCAN": -2.78, "PBEsol": -3.06}, "principal_values_in_HSE06_MHz": [-30.2, -22.8, -22.7], "axis_of_b_in_HSE06": "0.99 0.09 -0.07"}, {"nucleus": "²⁹Si", "count": 1, "place_Å": "-0.20 -0.85 -0.56", "from_the_nearest_atom_with_the_most_spin_Å": 1.82, "neighbours": "3 N at 1.62 to 1.76 Å and 1 C at 1.82 Å", "spin_on_each_atom": {"HSE06": -0.001, "DD-PBE0": -0.001, "r²SCAN": -0.005, "PBEsol": 0.001}, "spin_in_its_sphere_in_HSE06": {"s": -0.003, "p": -0.008, "d": 0.003}, "isotropic_a_MHz": {"HSE06": 25.9, "DD-PBE0": 27.8, "r²SCAN": 25.7, "PBEsol": 18.4}, "axial_b_MHz": {"HSE06": 0.67, "DD-PBE0": 0.7, "r²SCAN": 0.79, "PBEsol": 0.53}, "principal_values_in_HSE06_MHz": [27.2, 25.6, 24.8], "axis_of_b_in_HSE06": "0.80 -0.58 -0.16"}, {"nucleus": "¹⁷O", "count": 1, "place_Å": "-3.15 -0.05 2.26", "from_the_nearest_atom_with_the_most_spin_Å": 2.81, "neighbours": "2 Si at 1.62 to 1.63 Å", "spin_on_each_atom": {"HSE06": 0.02, "DD-PBE0": 0.02, "r²SCAN": 0.022, "PBEsol": 0.023}, "spin_in_its_sphere_in_HSE06": {"s": 0.001, "p": 0.014}, "isotropic_a_MHz": {"HSE06": -6.9, "DD-PBE0": -7.13, "r²SCAN": -7.68, "PBEsol": -6.06}, "core's_part_of_a_in_HSE06_MHz": 2.46, "axial_b_MHz": {"HSE06": -3.34, "DD-PBE0": -3.27, "r²SCAN": -3.67, "PBEsol": -3.58}, "principal_values_in_HSE06_MHz": [-13.6, -3.59, -3.53], "axis_of_b_in_HSE06": "-0.44 -0.08 0.90", "quadrupole_coupling_eQVzz/h_MHz": {"HSE06": -5.07, "DD-PBE0": -5.11, "r²SCAN": -4.81, "PBEsol": -4.76}, "η_in_HSE06": 0.17}, {"nucleus": "¹⁴N", "count": 1, "place_Å": "-0.64 3.18 0.21", "from_the_nearest_atom_with_the_most_spin_Å": 2.87, "neighbours": "3 Si at 1.72 to 1.73 Å", "spin_on_each_atom": {"HSE06": 0.02, "DD-PBE0": 0.02, "r²SCAN": 0.022, "PBEsol": 0.022}, "spin_in_its_sphere_in_HSE06": {"s": 0.002, "p": 0.013}, "isotropic_a_MHz": {"HSE06": 5.76, "DD-PBE0": 5.93, "r²SCAN": 6.17, "PBEsol": 5.04}, "core's_part_of_a_in_HSE06_MHz": -0.9, "axial_b_MHz": {"HSE06": 1.13, "DD-PBE0": 1.11, "r²SCAN": 1.23, "PBEsol": 1.15}, "principal_values_in_HSE06_MHz": [8.02, 4.66, 4.62], "axis_of_b_in_HSE06": "-0.21 0.97 0.14", "quadrupole_coupling_eQVzz/h_MHz": {"HSE06": -2.24, "DD-PBE0": -2.26, "r²SCAN": -2.13, "PBEsol": -2.07}, "η_in_HSE06": 0.07}], "agreement_between_methods": {"about": "Each is against HSE06. The overlap is 1 − Σ|s − s′|/Σ(|s| + |s′|) over all atoms, and is 1 where their spins are the same. The counts and the mean are over the shells above that have a principal value of 5 MHz or more in HSE06, and the mean is of the changes' sizes, in the principal value whose axis lies nearest to that of HSE06's largest.", "DD-PBE0": {"overlap_of_the_atoms'_spins": 0.98, "shells_with_the_same_sign_of_a": "8 of 8", "same_strongest_shell": true, "mean_change_in_the_largest_principal_value_percent": 4}, "r²SCAN": {"overlap_of_the_atoms'_spins": 0.97, "shells_with_the_same_sign_of_a": "8 of 8", "same_strongest_shell": true, "mean_change_in_the_largest_principal_value_percent": 9}, "PBEsol": {"overlap_of_the_atoms'_spins": 0.9, "shells_with_the_same_sign_of_a": "8 of 8", "same_strongest_shell": true, "mean_change_in_the_largest_principal_value_percent": 18}}, "host_crystal": {"space_group": "Cmc2_1", "primitive_cell_Å": ["0.0000 0.0000 4.8559", "4.4423 2.7505 0.0000", "-4.4423 2.7505 0.0000"], "supercell_matrix": [[-2, 2, 1], [-2, -2, -1], [0, -2, 1]], "nearest_image_Å": 13.5}, "run_times": ["a rough start in PBEsol or PBEsol+U, an HSE06 relaxation, and the couplings in HSE06 and then in the three other methods, in VASP (160 atoms): 2,409 s on 16 vCPUs (Intel Xeon)."]}